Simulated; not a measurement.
{"material": "Al₀.₁₂₅Ga₀.₈₇₅As/Ge on Ge(110)", "family": "junctions between semiconductors of different families", "design": {"substrate": "Ge", "face": "110", "first": "Al0.125Ga0.875As", "second": "Ge"}, "junction": "Al₀.₁₂₅Ga₀.₈₇₅As/Ge on Ge(110)", "substrate": "Ge", "face": "110", "method": "VASP. Each layer is strained to the substrate's lattice and relaxed in r²SCAN+rVV10. Its band edges are HSE06's, plus the shift that spin–orbit coupling gives the valence edge in r²SCAN. A superlattice of the two, relaxed in r²SCAN, lines them up. An alloy's conduction edge is the centre of its lowest unfolded valley. Its valence edge comes from the centre of its cell's three top levels, split again by the standard three-band formula, with its parents' calculated splitting under this strain and the cell's own strength of spin–orbit coupling.", "check_against_measurements": {"summary": "Against 14 measured junctions between families, the barrier for holes missed by 0.38 eV on average and by up to 0.75. Ten have germanium or its tin alloy as one side, six of them from one laboratory, and all ten steps came out too large in size. Only two join a III–V to a II–VI, and both came out about 0.2 eV too small. The other two, with silicon and copper chloride, came out 0.6 eV too small, and silicon-rich layers were left out of these rules after that was seen. Ten were measured on (001), where the offset depends on the interface's make-up, and all were calculated on (110). Barriers for electrons missed by 0.34 on average, their changes were no better than predicting none, and the gaps weren't scored.", "properties": {"barrier for holes": {"bar": "missed, with values 0.38 eV off on average against a bar of 0.34, though its error in a change is 0.17 where predicting no change has 0.49", "least_change_taken_as_resolved": "0.65 eV"}}, "failed": {"barrier for electrons": "an error in a change of 0.34 eV, against a bar of 0.17 and 0.33 for predicting no change"}}, "limits": "The atoms are at rest and the interfaces abrupt. Each layer is taken as coherent and uniform, whether or not it could be grown so. This method's gaps are mostly too small, by up to about 0.3 eV in cubic III–V compounds, 0.5 in cubic II–VI ones and 0.9 in ZnO, so it can close a narrow gap that is really open. Real interfaces between families mix and dope each other, which is left out. Against the centre of the top levels in cells of 256 atoms, in r²SCAN without spin–orbit coupling, an alloy's valence edge was mostly within 0.04 eV, but up to 0.12 too low in alloys of very unlike anions, whose highest, partly localised level lay up to 0.18 above it. The small cell also mixes the valleys, so the conduction edge can lie 0.3 eV above the cell's lowest level, and is then uncertain by about 0.1.", "definition": "A barrier is the step in energy that a carrier meets in passing from the first layer into the second, as the mean of the superlattice's two interfaces. For electrons it is the second layer's conduction edge less the first's, and for holes the first layer's valence edge less the second's.", "barriers_eV": {"HSE06": {"electrons": -0.051, "holes": -0.683}, "HSE06 with spin–orbit coupling": {"electrons": -0.051, "holes": -0.673}}, "alignment_as_calculated": "of type I, with both carriers in the second layer, though its smaller barrier is near enough to zero for the method's error to change the type", "first_layer": {"material": "Al0.125Ga0.875As", "cell": "one special quasirandom structure of 32 atoms", "unstrained_a_by_Vegards_law_A": 5.653, "mean_strain_in_plane_percent": -0.05, "strain_along_growth_axis_percent": 0.01, "mean_tensile_stress_in_plane_GPa": -0.1, "mean_bond_lengths_A": {"Al–As": 2.446, "Ga–As": 2.447}, "band_gap_eV": {"HSE06": 1.546, "HSE06 with spin–orbit coupling": 1.44}, "HSE06_valleys_above_conduction_edge_eV": {"Γ": [0.0], "L": [0.31, 0.32, 0.31, 0.31], "Δ": [0.5, 0.49, 0.49], "X": [0.51, 0.51, 0.5]}, "splitting_of_top_two_valence_bands_from_its_parents_under_this_strain_eV": 0.004, "small_cells_own_highest_level_above_the_valence_edge_eV": -0.001, "structure_before_relaxing": {"cell_A": [[7.99, 0.0, 0.0], [0.0, 11.3, 0.0], [0.0, 0.0, 7.997]], "symbols": ["Al", "As", "Ga", "As", "Ga", "As", "Al", "As", "Ga", "As", "Ga", "As", "Ga", "As", "Ga", "As", "Ga", "As", "Ga", "As", "Ga", "As", "Ga", "As", "Ga", "As", "Ga", "As", "Ga", "As", "Ga", "As"], "positions_A": [[0.0, 0.0, 1.0], [0.0, 1.412, 2.999], [1.998, 2.825, 2.999], [1.998, 4.238, 1.0], [0.0, 0.0, 4.998], [0.0, 1.412, 6.997], [1.998, 2.825, 6.997], [1.998, 4.238, 4.998], [0.0, 5.65, 1.0], [0.0, 7.062, 2.999], [1.998, 8.475, 2.999], [1.998, 9.888, 1.0], [0.0, 5.65, 4.998], [0.0, 7.062, 6.997], [1.998, 8.475, 6.997], [1.998, 9.888, 4.998], [3.995, 0.0, 1.0], [3.995, 1.412, 2.999], [5.993, 2.825, 2.999], [5.993, 4.238, 1.0], [3.995, 0.0, 4.998], [3.995, 1.412, 6.997], [5.993, 2.825, 6.997], [5.993, 4.238, 4.998], [3.995, 5.65, 1.0], [3.995, 7.062, 2.999], [5.993, 8.475, 2.999], [5.993, 9.888, 1.0], [3.995, 5.65, 4.998], [3.995, 7.062, 6.997], [5.993, 8.475, 6.997], [5.993, 9.888, 4.998]]}, "structure_after_relaxing": {"cell_A": [[7.99, 0.0, 0.0], [0.0, 11.3, 0.0], [0.0, 0.0, 7.995]], "symbols": ["Al", "As", "Ga", "As", "Ga", "As", "Al", "As", "Ga", "As", "Ga", "As", "Ga", "As", "Ga", "As", "Ga", "As", "Ga", "As", "Ga", "As", "Ga", "As", "Ga", "As", "Ga", "As", "Ga", "As", "Ga", "As"], "positions_A": [[-0.002, 0.0, 0.998], [0.0, 1.413, 2.997], [1.998, 2.83, 3.001], [1.998, 4.237, 0.998], [-0.002, 0.001, 4.996], [0.001, 1.413, 6.997], [1.997, 2.827, 6.994], [1.999, 4.24, 4.999], [-0.0, 5.652, 1.002], [-0.001, 7.064, 2.998], [2.0, 8.474, 2.998], [1.996, 9.888, 0.999], [0.0, 5.652, 4.995], [0.0, 7.062, 6.996], [2.0, 8.473, 6.996], [1.998, 9.887, 4.997], [3.997, -0.005, 1.0], [3.995, 1.412, 2.998], [5.993, 2.826, 3.001], [5.993, 4.237, 1.0], [3.997, -0.001, 4.997], [3.993, 1.412, 6.996], [5.992, 2.824, 6.994], [5.992, 4.239, 4.997], [3.995, 5.652, 1.002], [3.997, 7.063, 2.999], [5.991, 8.474, 2.998], [5.994, 9.886, 1.001], [3.995, 5.652, 4.995], [3.995, 7.06, 6.995], [5.991, 8.473, 6.996], [5.993, 9.885, 4.996]]}}, "second_layer": {"material": "Ge", "cell": "four atoms", "unstrained_a_by_Vegards_law_A": 5.65, "mean_strain_in_plane_percent": 0.0, "strain_along_growth_axis_percent": -0.0, "mean_tensile_stress_in_plane_GPa": -0.1, "mean_bond_lengths_A": {"Ge–Ge": 2.447}, "band_gap_eV": {"HSE06": 0.812, "HSE06 with spin–orbit coupling": 0.716}, "HSE06_valleys_above_conduction_edge_eV": {"L": [-0.0, -0.0, 0.0, 0.0], "Γ": [0.09], "Δ": [0.24, 0.24, 0.24], "X": [0.44, 0.44, 0.44]}, "r2SCAN_splitting_of_top_two_valence_bands_eV": 0.0, "structure_before_relaxing": {"cell_A": [[3.995, 0.0, 0.0], [0.0, 5.65, 0.0], [0.0, 0.0, 3.995]], "symbols": ["Ge", "Ge", "Ge", "Ge"], "positions_A": [[0.0, 0.0, 0.999], [0.0, 1.412, 2.996], [1.998, 2.825, 2.996], [1.998, 4.238, 0.999]]}, "structure_after_relaxing": {"cell_A": [[3.995, 0.0, 0.0], [0.0, 5.65, 0.0], [0.0, 0.0, 3.995]], "symbols": ["Ge", "Ge", "Ge", "Ge"], "positions_A": [[0.0, 0.0, 0.999], [0.0, 1.412, 2.996], [1.998, 2.825, 2.996], [1.998, 4.238, 0.999]]}}, "superlattice_before_relaxing": {"cell_A": [[7.99, 0.0, 0.0], [0.0, 11.3, 0.0], [0.0, 0.0, 31.971]], "symbols": ["Al", "As", "Ga", "As", "Ga", "As", "Al", "As", "Ga", "As", "Ga", "As", "Ga", "As", "Ga", "As", "Ga", "As", "Ga", "As", "Ga", "As", "Ga", "As", "Ga", "As", "Ga", "As", "Ga", "As", "Ga", "As", "Al", "As", "Ga", "As", "Ga", "As", "Al", "As", "Ga", "As", "Ga", "As", "Ga", "As", "Ga", "As", "Ga", "As", "Ga", "As", "Ga", "As", "Ga", "As", "Ga", "As", "Ga", "As", "Ga", "As", "Ga", "As", "Ge", "Ge", "Ge", "Ge", "Ge", "Ge", "Ge", "Ge", "Ge", "Ge", "Ge", "Ge", "Ge", "Ge", "Ge", "Ge", "Ge", "Ge", "Ge", "Ge", "Ge", "Ge", "Ge", "Ge", "Ge", "Ge", "Ge", "Ge", "Ge", "Ge", "Ge", "Ge", "Ge", "Ge", "Ge", "Ge", "Ge", "Ge", "Ge", "Ge", "Ge", "Ge", "Ge", "Ge", "Ge", "Ge", "Ge", "Ge", "Ge", "Ge", "Ge", "Ge", "Ge", "Ge", "Ge", "Ge", "Ge", "Ge", "Ge", "Ge", "Ge", "Ge", "Ge", "Ge"], "positions_A": [[7.988, 0.0, 0.998], [0.0, 1.413, 2.997], [1.998, 2.83, 3.001], [1.998, 4.237, 0.998], [7.989, 0.001, 4.996], [0.001, 1.413, 6.997], [1.997, 2.827, 6.994], [1.999, 4.24, 4.999], [7.99, 5.652, 1.002], [7.989, 7.064, 2.998], [2.0, 8.474, 2.998], [1.996, 9.888, 0.999], [0.0, 5.652, 4.995], [0.0, 7.062, 6.996], [2.0, 8.473, 6.996], [1.998, 9.887, 4.997], [3.997, 11.295, 1.0], [3.995, 1.412, 2.998], [5.993, 2.826, 3.001], [5.993, 4.237, 1.0], [3.997, 11.299, 4.997], [3.993, 1.412, 6.996], [5.992, 2.824, 6.994], [5.992, 4.239, 4.997], [3.995, 5.652, 1.002], [3.997, 7.063, 2.999], [5.991, 8.474, 2.998], [5.994, 9.886, 1.001], [3.995, 5.652, 4.995], [3.995, 7.06, 6.995], [5.991, 8.473, 6.996], [5.993, 9.885, 4.996], [7.988, 0.0, 8.993], [0.0, 1.413, 10.992], [1.998, 2.83, 10.996], [1.998, 4.237, 8.993], [7.989, 0.001, 12.991], [0.001, 1.413, 14.992], [1.997, 2.827, 14.989], [1.999, 4.24, 12.994], [7.99, 5.652, 8.997], [7.989, 7.064, 10.994], [2.0, 8.474, 10.993], [1.996, 9.888, 8.995], [0.0, 5.652, 12.99], [0.0, 7.062, 14.991], [2.0, 8.473, 14.991], [1.998, 9.887, 12.992], [3.997, 11.295, 8.995], [3.995, 1.412, 10.994], [5.993, 2.826, 10.996], [5.993, 4.237, 8.995], [3.997, 11.299, 12.992], [3.993, 1.412, 14.992], [5.992, 2.824, 14.989], [5.992, 4.239, 12.993], [3.995, 5.652, 8.997], [3.997, 7.063, 10.995], [5.991, 8.474, 10.994], [5.994, 9.886, 8.996], [3.995, 5.652, 12.99], [3.995, 7.06, 14.99], [5.991, 8.473, 14.992], [5.993, 9.885, 12.991], [7.99, 0.0, 16.989], [7.99, 1.412, 18.987], [1.998, 2.825, 18.987], [1.998, 4.238, 16.989], [7.99, 0.0, 20.985], [7.99, 1.412, 22.982], [1.998, 2.825, 22.982], [1.998, 4.238, 20.985], [7.99, 0.0, 24.98], [7.99, 1.412, 26.977], [1.998, 2.825, 26.977], [1.998, 4.238, 24.98], [7.99, 0.0, 28.975], [7.99, 1.412, 30.972], [1.998, 2.825, 30.972], [1.998, 4.238, 28.975], [7.99, 5.65, 16.989], [7.99, 7.062, 18.987], [1.998, 8.475, 18.987], [1.998, 9.888, 16.989], [7.99, 5.65, 20.985], [7.99, 7.062, 22.982], [1.998, 8.475, 22.982], [1.998, 9.888, 20.985], [7.99, 5.65, 24.98], [7.99, 7.062, 26.977], [1.998, 8.475, 26.977], [1.998, 9.888, 24.98], [7.99, 5.65, 28.975], [7.99, 7.062, 30.972], [1.998, 8.475, 30.972], [1.998, 9.888, 28.975], [3.995, 0.0, 16.989], [3.995, 1.412, 18.987], [5.993, 2.825, 18.987], [5.993, 4.238, 16.989], [3.995, 0.0, 20.985], [3.995, 1.412, 22.982], [5.993, 2.825, 22.982], [5.993, 4.238, 20.985], [3.995, 0.0, 24.98], [3.995, 1.412, 26.977], [5.993, 2.825, 26.977], [5.993, 4.238, 24.98], [3.995, 0.0, 28.975], [3.995, 1.412, 30.972], [5.993, 2.825, 30.972], [5.993, 4.238, 28.975], [3.995, 5.65, 16.989], [3.995, 7.062, 18.987], [5.993, 8.475, 18.987], [5.993, 9.888, 16.989], [3.995, 5.65, 20.985], [3.995, 7.062, 22.982], [5.993, 8.475, 22.982], [5.993, 9.888, 20.985], [3.995, 5.65, 24.98], [3.995, 7.062, 26.977], [5.993, 8.475, 26.977], [5.993, 9.888, 24.98], [3.995, 5.65, 28.975], [3.995, 7.062, 30.972], [5.993, 8.475, 30.972], [5.993, 9.888, 28.975]]}, "superlattice_after_relaxing": {"cell_A": [[7.99, 0.0, 0.0], [0.0, 11.3, 0.0], [0.0, 0.0, 31.971]], "symbols": ["Al", "As", "Ga", "As", "Ga", "As", "Al", "As", "Ga", "As", "Ga", "As", "Ga", "As", "Ga", "As", "Ga", "As", "Ga", "As", "Ga", "As", "Ga", "As", "Ga", "As", "Ga", "As", "Ga", "As", "Ga", "As", "Al", "As", "Ga", "As", "Ga", "As", "Al", "As", "Ga", "As", "Ga", "As", "Ga", "As", "Ga", "As", "Ga", "As", "Ga", "As", "Ga", "As", "Ga", "As", "Ga", "As", "Ga", "As", "Ga", "As", "Ga", "As", "Ge", "Ge", "Ge", "Ge", "Ge", "Ge", "Ge", "Ge", "Ge", "Ge", "Ge", "Ge", "Ge", "Ge", "Ge", "Ge", "Ge", "Ge", "Ge", "Ge", "Ge", "Ge", "Ge", "Ge", "Ge", "Ge", "Ge", "Ge", "Ge", "Ge", "Ge", "Ge", "Ge", "Ge", "Ge", "Ge", "Ge", "Ge", "Ge", "Ge", "Ge", "Ge", "Ge", "Ge", "Ge", "Ge", "Ge", "Ge", "Ge", "Ge", "Ge", "Ge", "Ge", "Ge", "Ge", "Ge", "Ge", "Ge", "Ge", "Ge", "Ge", "Ge", "Ge", "Ge"], "positions_A": [[7.99, -0.043, 1.005], [0.0, 1.331, 3.024], [1.999, 2.742, 3.002], [1.997, 4.194, 1.021], [7.989, -0.075, 5.017], [0.001, 1.34, 7.01], [1.997, 2.751, 6.989], [1.999, 4.163, 4.995], [7.99, 5.626, 0.975], [7.99, 6.978, 3.017], [2.0, 8.384, 3.008], [2.003, 9.839, 1.027], [0.0, 5.576, 5.012], [-0.0, 6.988, 7.007], [1.999, 8.399, 6.995], [1.998, 9.812, 4.998], [3.995, 11.278, 0.974], [3.995, 1.328, 3.018], [5.991, 2.741, 3.004], [5.993, 4.194, 1.022], [3.997, 11.224, 5.013], [3.993, 1.339, 7.007], [5.991, 2.749, 6.992], [5.992, 4.164, 4.996], [3.995, 5.626, 0.974], [3.996, 6.975, 3.018], [5.99, 8.385, 3.007], [5.988, 9.84, 1.026], [3.995, 5.575, 5.012], [3.995, 6.987, 7.007], [5.991, 8.399, 6.995], [5.993, 9.811, 4.997], [7.988, -0.075, 8.999], [-0.0, 1.337, 10.996], [1.997, 2.752, 10.975], [1.997, 4.164, 8.981], [7.987, -0.09, 12.986], [-0.005, 1.364, 14.966], [1.998, 2.782, 14.986], [1.998, 4.157, 12.968], [7.99, 5.577, 9.003], [7.989, 6.989, 10.998], [1.999, 8.399, 10.98], [1.995, 9.815, 8.987], [-0.002, 5.566, 12.988], [0.0, 7.02, 14.968], [1.998, 8.451, 15.015], [1.997, 9.803, 12.974], [3.997, 11.221, 9.0], [3.995, 1.338, 10.996], [5.992, 2.75, 10.981], [5.993, 4.163, 8.987], [3.998, 11.209, 12.985], [4.0, 1.364, 14.965], [5.993, 2.803, 15.016], [5.992, 4.154, 12.974], [3.995, 5.576, 9.003], [3.995, 6.988, 10.999], [5.991, 8.398, 10.979], [5.995, 9.813, 8.988], [3.997, 5.566, 12.989], [3.995, 7.02, 14.969], [5.993, 8.45, 15.016], [5.993, 9.8, 12.973], [7.99, 0.023, 17.022], [7.992, 1.504, 18.977], [1.998, 2.921, 18.988], [1.998, 4.261, 16.948], [7.991, 0.079, 20.973], [7.991, 1.49, 22.973], [1.998, 2.903, 22.988], [1.998, 4.315, 20.992], [7.991, 0.078, 24.972], [7.991, 1.49, 26.968], [1.998, 2.903, 26.987], [1.998, 4.315, 24.987], [7.991, 0.096, 28.972], [7.99, 1.436, 31.013], [1.994, 2.85, 30.938], [1.999, 4.327, 28.983], [7.994, 5.674, 17.023], [7.989, 7.152, 18.977], [1.998, 8.563, 18.991], [1.998, 9.915, 16.958], [7.99, 5.728, 20.973], [7.99, 7.139, 22.974], [1.998, 8.552, 22.987], [1.998, 9.965, 20.991], [7.99, 5.727, 24.973], [7.99, 7.141, 26.969], [1.997, 8.554, 26.987], [1.997, 9.965, 24.985], [7.99, 5.739, 28.969], [7.99, 7.09, 31.003], [1.998, 8.499, 30.939], [1.996, 9.979, 28.983], [3.996, 0.023, 17.022], [3.993, 1.504, 18.978], [5.993, 2.914, 18.989], [5.993, 4.269, 16.959], [3.995, 0.079, 20.973], [3.995, 1.49, 22.974], [5.993, 2.903, 22.987], [5.993, 4.315, 20.99], [3.995, 0.077, 24.973], [3.995, 1.49, 26.97], [5.993, 2.903, 26.987], [5.993, 4.314, 24.986], [3.995, 0.089, 28.971], [3.995, 1.444, 31.002], [5.997, 2.85, 30.938], [5.992, 4.327, 28.983], [3.991, 5.674, 17.023], [3.996, 7.152, 18.977], [5.993, 8.565, 18.993], [5.993, 9.914, 16.96], [3.995, 5.728, 20.973], [3.996, 7.139, 22.974], [5.993, 8.553, 22.987], [5.993, 9.967, 20.992], [3.995, 5.728, 24.972], [3.995, 7.142, 26.968], [5.993, 8.554, 26.987], [5.993, 9.965, 24.986], [3.995, 5.74, 28.967], [3.995, 7.089, 31.001], [5.992, 8.499, 30.939], [5.995, 9.979, 28.983]]}, "run_times": ["r²SCAN+rVV10 relaxation of a strained layer in VASP, 2 runs (4 to 32 atoms): 65 to 840 s each on 16 vCPUs (AMD EPYC, Intel Xeon).", "r²SCAN and HSE06 levels of a strained layer in VASP, 2 runs (4 to 32 atoms): 246 to 1,643 s each on 16 vCPUs (Intel Xeon).", "r²SCAN levels of a strained layer, without and with spin–orbit coupling, in VASP, 2 runs (4 to 32 atoms): 62 to 550 s each on 16 vCPUs (AMD EPYC, Intel Xeon).", "r²SCAN relaxation of the superlattice in VASP (128 atoms): 1,275 s on 60 vCPUs (Intel Xeon)."]}